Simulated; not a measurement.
{"formula": "MgIn6Sn2", "space_group": "P-3m1", "property": "electric field gradients and quadrupole couplings", "method": {"name": "r²SCAN", "program": "dft", "known_error": "In our tests on 74 crystals, 83 quadrupole couplings of various elements lay typically 10% from the measured ones, and within 25% four times in five, though small ones can be far off."}, "notes": ["The gradients are for atoms at rest. Vzz is the tensor's principal value of largest size. A coupling is the size of eQVzz/h, for the isotope's tabulated quadrupole moment Q (Stone, IAEA, INDC(NDS)-0833, 2021). A site's number counts its element's sites in the structure's order.", "Spin–orbit coupling is left out, which can move the gradients at and beside In and Sn. In our tests it moved some heavy elements' by next to nothing, and Bi's in Bi₂Se₃ by over half.", "The remaining notes are on the crystal's structure and ground state.", "r²SCAN puts grey tin, the reference for Sn, about 0.1 eV per atom too far below white tin, the metal (against the real difference in Mehl et al., arXiv:2010.07168). So a metal's formation energy can be about 0.1 eV too high for each Sn atom, as our fit to measured intermetallics also finds, with a wide scatter. That changes its energy above the hull only where elemental Sn is a competing phase."], "caution": "Some of these results are doubtful; see the notes after them.", "structure": {"cell": {"a": 5.309, "c": 9.747}, "sites": [["Mg", "1a", 0, 0, 0], ["In", "2c", 0, 0, 0.3312], ["In", "2d", "1/3", "2/3", 0.1409], ["In", "2d", "1/3", "2/3", 0.5144], ["Sn", "2d", "1/3", "2/3", 0.8261]], "relaxed_in": "r²SCAN", "starting_structure": "a calculated one from the Alexandria database"}, "values": {"sites": {"Mg": {"Vzz_1e21_V_per_m2": -0.21, "asymmetry": 0.0, "isotope": "25Mg", "quadrupole_coupling_size_MHz": 0.991, "highest_NQR_line_MHz": 0.297}, "In1": {"Vzz_1e21_V_per_m2": -3.59, "asymmetry": 0.0, "Vzz_axis": "along c (along its bonds to In and Mg)", "isotope": "115In", "quadrupole_coupling_size_MHz": 66.9, "highest_NQR_line_MHz": 11.2}, "In2": {"Vzz_1e21_V_per_m2": 5.82, "asymmetry": 0.0, "Vzz_axis": "along c (towards a neighbouring Sn)", "isotope": "115In", "quadrupole_coupling_size_MHz": 109, "highest_NQR_line_MHz": 18.1}, "In3": {"Vzz_1e21_V_per_m2": 1.25, "asymmetry": 0.0, "Vzz_axis": "along c (towards a neighbouring Sn)", "isotope": "115In", "quadrupole_coupling_size_MHz": 23.3, "highest_NQR_line_MHz": 3.88}, "Sn": {"Vzz_1e21_V_per_m2": -8.72, "asymmetry": 0.0}}}, "ground_state": {"method": "r²SCAN", "program": "dft", "energy_above_hull_meV_per_atom": 79, "magnetic_order": "none"}, "notes_on_the_results": {"notes": ["At In3, a coarser mesh of k-points changes the gradient by 6%.", "By Löwdin's projections, In1's p orbital along the axis of Vzz holds 0.59 electrons, and the two across it 0.48 each on average; In2's p orbital along the axis of Vzz holds 0.55 electrons, and the two across it 0.68 each on average; In3's p orbital along the axis of Vzz holds 0.58 electrons, and the two across it 0.61 each on average. These counts move charge from anions to cations, so they compare only between sites with like neighbours, and to about 0.03 electron. In our tests an imbalance of under 0.2 electron followed the gradient poorly.", "At Mg and Sn, a coarser mesh of k-points may change the gradient by up to a quarter, or by 0.04 × 10²¹ V/m² where it is small."]}, "run_times": {"this_property": ["r²SCAN single point with electric field gradients, 2 runs (9 atoms): 9 s (972 k-points) and 14 s (1,944 k-points) on 16 vCPUs (AMD EPYC).", "r²SCAN single point (9 atoms, 450 k-points): 26 s on 4 vCPUs (AMD EPYC).", "Together these used 7.9 vCPU-minutes."]}}